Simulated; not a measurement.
{"formula": "Ca3Cu2Zn2Bi4", "space_group": "P-3m1", "property": "relaxed structure and formation energy", "method": {"name": "r²SCAN+rVV10", "program": "dft"}, "notes": ["The hull is built from a list of measured and predicted phases of these elements, in the same method. Most of those were relaxed by a learned potential and then loosely by DFT, which in a few left the potential's cell as it was.", "In our tests the cohesive energies of 22 transition metals missed by 0.4 eV per atom on average, and a compound carries its elements' errors in proportion.", "Without spin–orbit coupling, which lowers free atoms of Tl, Pb, Bi and Po, the cohesive energy is too high.", "The states at the Fermi level are averaged over about 0.1 eV.", "A label such as Ca1 counts that element's sites, in the structure's order.", "Our list of phases has no other structure of this formula, so none was compared."], "values": {"formation_energy_eV_per_atom": -0.476, "energy_above_hull_meV_per_atom": 86, "cohesive_energy_eV_per_atom": 3.06, "band_gap_eV": 0.0, "states_at_fermi_level_per_eV_per_atom": 0.02, "unenhanced_sommerfeld_coefficient_mJ_per_K2_per_mol_of_atoms": 0.05, "density_g_per_cm3": 7.19, "volume_Å3_per_atom": 25.47, "magnetic_order": "none", "formation_energy_with_spin_orbit_eV_per_atom": -0.45, "band_gap_with_spin_orbit_eV": 0.0, "states_at_fermi_level_with_spin_orbit_per_eV_per_atom": 0.02, "dimensions_of_bonding": 3, "is_polar": false, "nearest_neighbours_Å": {"Cu–Bi": 2.63, "Zn–Bi": 2.77, "Ca–Bi": 3.23}, "neighbours": {"Ca1": "6 Bi at 3.31 Å and 6 Cu at 3.41 Å", "Ca2": "6 Bi (3 at 3.23 and 3 at 3.34 Å), 3 Cu at 3.25 Å and 3 Zn at 3.81 Å", "Cu": "3 Bi at 2.63 Å and 6 Ca (3 at 3.25 and 3 at 3.41 Å)", "Zn": "4 Bi (3 at 2.77 and 1 at 2.83 Å), 3 Zn at 3.27 Å and 3 Ca at 3.81 Å", "Bi1": "4 Zn (3 at 2.77 and 1 at 2.83 Å) and 3 Ca at 3.23 Å", "Bi2": "3 Cu at 2.63 Å and 6 Ca (3 at 3.31 and 3 at 3.34 Å)"}, "lowest_mixture_of_other_formulas": [{"formula": "Ca9Zn4Bi9", "space_group": "Pbam", "share_of_atoms": 0.444, "formation_energy_eV_per_atom": -0.812, "structure_is_from": "the Materials Project"}, {"formula": "CaBi2", "space_group": "Cmcm", "share_of_atoms": 0.273, "formation_energy_eV_per_atom": -0.641, "structure_is_from": "the Materials Project"}, {"formula": "Cu3Zn", "space_group": "Pm-3m", "share_of_atoms": 0.2, "formation_energy_eV_per_atom": -0.078, "structure_is_by_analogy": true}, {"formula": "Cu5Zn8", "space_group": "I-43m", "share_of_atoms": 0.083, "formation_energy_eV_per_atom": -0.129, "structure_is_from": "the Materials Project"}], "energy_above_that_mixture_meV_per_atom": 86}, "structure": {"cell": {"a": 4.543, "c": 15.679}, "sites": [["Ca", "1a", 0, 0, 0], ["Ca", "2c", 0, 0, 0.2613], ["Cu", "2d", "1/3", "2/3", 0.1389], ["Zn", "2d", "1/3", "2/3", 0.5623], ["Bi", "2d", "1/3", "2/3", 0.3818], ["Bi", "2d", "1/3", "2/3", 0.8708]], "relaxed_in": "r²SCAN+rVV10", "before_relaxation": {"source": "a calculated one from the Alexandria database", "space_group": "P-3m1", "cell": {"a": 4.624, "c": 15.865}, "sites": [["Ca", "1a", 0, 0, 0], ["Ca", "2c", 0, 0, 0.2609], ["Cu", "2d", "1/3", "2/3", 0.1437], ["Zn", "2d", "1/3", "2/3", 0.5632], ["Bi", "2d", "1/3", "2/3", 0.3808], ["Bi", "2d", "1/3", "2/3", 0.8723]]}}, "notes_on_the_results": {"notes": ["DFT reaches this structure both by itself and after a learned potential has taken the relaxation's first steps. No distortion of lower symmetry was looked for, except any that an order of spins or orbitals brings, so the crystal may be unstable against one.", "The values with spin–orbit coupling rest on a further run, with no atom moved. All the others leave it out. In our tests on four compounds of Pb, formation energies lay 0.12 eV per atom below measured enthalpies on average without the coupling, and 0.03 below with it. The coupling's change in the states at the Fermi level is only rough, above all near a band's edge, since its tetrahedra aren't corrected for the bands' curvature. The states vary steeply with energy near the Fermi level, so their average can be far from the density at that level itself.", "The formation energy is relative to fcc Ca, fcc Cu, hcp Zn and rhombohedral Bi.", "No lower state came from starting with parallel spins.", "It has no gap, as the valence and conduction bands overlap, by at least 0.29 eV.", "With spin–orbit coupling it has no gap, as the valence and conduction bands overlap by at least 0.23 eV. Without it there is none, as they overlap by at least 0.29 eV. The two overlaps come from different k-points, so a change in them needn't all be the coupling's."], "on_the_method": {"known_error": "On compounds with a large volume per atom in our tests, it missed measured formation enthalpies by 0.06 eV per atom and volumes by 1.7% on average. Its competing phases and elements may have used any of our builds. Put on one zero, their energies agreed within 0.13 meV per atom in nine of ten, but about one magnetic run in fifty ended in another state."}}, "run_times": {"relaxation_and_ground_state": ["The learned potential PET-MAD, first guess at the structure, which DFT may not use (11 atoms): 15 s on 4 vCPUs (AMD EPYC).", "r²SCAN+rVV10 single point, 3 runs (11 atoms): from 7 s to 15 s (both of those: 36 k-points, spin-polarised) on 4 vCPUs (Intel Xeon), summing to 30 s.", "r²SCAN+rVV10 single point, 3 runs (11 atoms): from 6 s (144 k-points, spin-polarised, light settings) to 11 s (450 k-points) on 16 vCPUs (Intel Xeon), summing to 23 s.", "r²SCAN+rVV10 relaxation, 2 runs (11 atoms): 7 s (192 k-points, 5 steps) and 9 s (72 k-points, 4 steps) on 16 vCPUs.", "r²SCAN+rVV10 single point with band energies, 4 runs (11 atoms, 225 k-points): from 6 s (bands at 36 k-points) to 39 s (bands at 357 k-points) on 16 vCPUs, summing to 70 s.", "r²SCAN+rVV10 single point with density of states (11 atoms, 98 k-points, 784-point k-mesh for the density of states): 9 s on 16 vCPUs (Intel Xeon).", "r²SCAN+rVV10+SOC single point with density of states (11 atoms, 98 k-points, 784-point k-mesh for the density of states): 33 s on 16 vCPUs (Intel Xeon).", "r²SCAN+rVV10+SOC single point with band energies (11 atoms, 98 k-points, bands at 7 k-points): 12 s on 16 vCPUs (Intel Xeon).", "Together these used 46 vCPU-minutes."]}}